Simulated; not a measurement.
{"formula": "BiSb2Te3", "space_group": "P-3m1", "property": "plasma frequency and Fermi velocity", "method": {"name": "r²SCAN+rVV10", "program": "The DFT code and BoltzTraP2 26.3.1", "known_error": "In our tests on 28 metals, its plasma frequencies missed the measured ones by 13% in the median and were mostly too high, most of all in the magnets Fe and FeSn, at 1.7 and 2.6 times the measured."}, "notes": ["BoltzTraP2 interpolated the bands from 8422 irreducible k-points. The sums over the Fermi surface are at 300 K, without spin–orbit coupling. The plasma frequency is Drude's, unscreened. All electrons are taken to have one mean free path λ, which isn't calculated. Correlations that make electrons heavier are left out."], "caution": "Some of these results are doubtful; see the notes after them.", "values": {"plasma_frequency_eV": 0.37, "rms_fermi_velocity_1e5_m_per_s": 3.4, "resistivity_times_mean_free_path_1e-16_ohm_m2": null, "lowest_plasma_frequency_eV": 0.22, "highest_plasma_frequency_eV": 0.42, "resistivity_times_mean_free_path_along_best_axis_1e-16_ohm_m2": null, "resistivity_times_mean_free_path_along_worst_axis_1e-16_ohm_m2": null}, "structure": {"cell": {"a": 4.339, "c": 24.488}, "sites": [["Bi", "2d", "1/3", "2/3", 0.2088], ["Sb", "2c", 0, 0, 0.3725], ["Sb", "2d", "1/3", "2/3", 0.9691], ["Te", "2c", 0, 0, 0.1371], ["Te", "2d", "1/3", "2/3", 0.4403], ["Te", "2d", "1/3", "2/3", 0.7073]], "relaxed_in": "r²SCAN+rVV10", "starting_structure": "a calculated one from the Open Quantum Materials Database"}, "ground_state": {"method": "r²SCAN+rVV10", "program": "dft", "energy_above_hull_meV_per_atom": 8, "magnetic_order": "none"}, "notes_on_the_results": {"notes": ["The plasma frequency is 0.42 eV in the ab plane and 0.22 along c, with a root mean square of 0.37. On their own k-mesh, these sums have 0.015 states per eV and atom at the Fermi level.", "The resistivity times λ is 1000 × 10⁻¹⁶ Ω m² in the ab plane and 3100 along c, with a harmonic mean of 1300. A product of over 999 isn't given as a value, since it is only rough, and the k-mesh's noise can make it far too low.", "These figures aren't quite converged: between the two densest k-meshes that were used, the lowest, the middle and the highest plasma frequency differ by 0.01, 0.02 and 0.02 eV, and their root mean square by 4%.", "In this method it has few carriers, whose number rests on a slight overlap of the bands, so these figures are only rough.", "The remaining notes are on the crystal's structure and ground state.", "The ground state's bands, in r²SCAN+rVV10, touch or overlap only slightly, and that functional can close a real gap.", "Spin–orbit coupling takes the ground state's density of states at the Fermi level from 0.02 to 0.04 per eV per atom."]}, "run_times": {"this_property": ["r²SCAN+rVV10 single point with band energies, 20 runs (12 atoms, 98 k-points): from 9 s (bands at 32 k-points) to 2.1 min (bands at 1,404 k-points) on 16 vCPUs (AMD EPYC), summing to 20 min.", "BoltzTraP2, band interpolation and Boltzmann transport, 5 runs (12 atoms, 6 bands): from 2 s (32 irreducible k-points) to 8 s (1,117 irreducible k-points) on 4 vCPUs (Intel Xeon), summing to 17 s.", "BoltzTraP2, band interpolation and Boltzmann transport, 2 runs (12 atoms, 6 bands): 50 s (3,186 irreducible k-points) and 5.8 min (8,422 irreducible k-points) on 32 vCPUs (AMD EPYC).", "Together these used 8.8 vCPU-hours."]}}